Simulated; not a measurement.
{"formula": "ZrAgAuZn", "space_group": "F-43m", "property": "relaxed structure and formation energy", "method": {"name": "r²SCAN", "program": "our DFT code", "known_error": "On alloys and other crystals with few anions or none in our tests, it missed measured formation enthalpies by 0.05 eV per atom and volumes by 1.5% on average. Its competing phases and elements may have used any of our builds. Put on one zero, their energies agreed within 0.13 meV per atom in nine of ten, but about one magnetic run in fifty ended in another state."}, "notes": ["A learned potential took the relaxation's first steps, and DFT finished it. No distortion of lower symmetry was looked for, except any that an order of spins or orbitals brings, so the crystal may be unstable against one.", "The values with spin–orbit coupling rest on a further run, with no atom moved. All the others leave it out. In our tests on six compounds, our DFT code and VASP differed by 0.01 eV per atom on average in the coupling's effect on the formation energy.", "The hull is built from a list of measured and predicted phases of these elements, in the same method. Most of those were relaxed by a learned potential and then loosely by DFT, which in a few left the potential's cell as it was.", "In our tests the cohesive energies of 22 transition metals missed by 0.4 eV per atom on average, and a compound carries its elements' errors in proportion.", "The states at the Fermi level are averaged over about 0.1 eV.", "The formation energy is relative to ω-Zr (lower in r²SCAN than its usual form), fcc Ag, fcc Au and hcp Zn.", "Our list of phases has no other structure of this formula, so none was compared."], "values": {"formation_energy_eV_per_atom": -0.32, "energy_above_hull_meV_per_atom": 82, "cohesive_energy_eV_per_atom": 3.68, "band_gap_eV": 0.0, "states_at_fermi_level_per_eV_per_atom": 0.34, "unenhanced_sommerfeld_coefficient_mJ_per_K2_per_mol_of_atoms": 0.8, "density_g_per_cm3": 10.86, "volume_Å3_per_atom": 17.64, "magnetic_order": "none", "formation_energy_with_spin_orbit_eV_per_atom": -0.338, "band_gap_with_spin_orbit_eV": 0.0, "states_at_fermi_level_with_spin_orbit_per_eV_per_atom": 0.35, "dimensions_of_bonding": 3, "is_polar": false, "nearest_neighbours_Å": {"Ag–Zn": 2.84, "Zr–Ag": 2.84, "Zr–Au": 2.84}, "neighbours": {"Zr": "4 Ag at 2.84 Å, 4 Au at 2.84 Å and 6 Zn at 3.28 Å", "Ag": "4 Zr at 2.84 Å, 4 Zn at 2.84 Å and 6 Au at 3.28 Å", "Au": "4 Zr at 2.84 Å, 4 Zn at 2.84 Å and 6 Ag at 3.28 Å", "Zn": "4 Ag at 2.84 Å, 4 Au at 2.84 Å and 6 Zr at 3.28 Å"}, "lowest_mixture_of_other_formulas": [{"formula": "ZrAuZn", "space_group": "P6_3/mmc", "share_of_atoms": 0.75, "formation_energy_eV_per_atom": -0.536, "structure_is_from": "Alexandria"}, {"formula": "Ag", "share_of_atoms": 0.25}], "energy_above_that_mixture_meV_per_atom": 82}, "structure": {"cell": {"a": 6.559}, "sites": [["Zr", "4a", 0, 0, 0], ["Ag", "4c", 0.25, 0.25, 0.25], ["Au", "4d", 0.75, 0.75, 0.75], ["Zn", "4b", 0.5, 0.5, 0.5]], "relaxed_in": "r²SCAN", "before_relaxation": {"source": "a calculated one from the Alexandria database", "space_group": "F-43m", "cell": {"a": 6.621}, "sites": [["Zr", "4a", 0, 0, 0], ["Ag", "4c", 0.25, 0.25, 0.25], ["Au", "4d", 0.75, 0.75, 0.75], ["Zn", "4b", 0.5, 0.5, 0.5]]}}, "notes_on_the_results": {"notes": ["No lower state came from starting with parallel or opposed spins."]}, "run_times": {"relaxation_and_ground_state": ["The learned potential PET-MAD, first guess at the structure, which DFT may not use (4 atoms): 11 s on 4 vCPUs (Intel Xeon).", "Our DFT code, r²SCAN single point, 8 runs: from 4 s (4 atoms, 432 k-points, light settings) to 24 s (8 atoms, 216 k-points, spin-polarised, light settings) on 4 vCPUs (Intel Xeon), summing to 79 s.", "Our DFT code, r²SCAN relaxation, 2 runs (4 atoms, 4 steps): 10 s (8×8×8 k-mesh) and 28 s (14×14×14 k-mesh) on 4 vCPUs (Intel Xeon).", "Our DFT code, r²SCAN single point with band energies (4 atoms, 9×9×9 k-mesh, bands at 108 k-points): 14 s on 4 vCPUs (Intel Xeon).", "Our DFT code, r²SCAN single point with density of states (4 atoms, 2,000 k-points): 9 s on 4 vCPUs (Intel Xeon).", "Our DFT code, r²SCAN+SOC single point with density of states (4 atoms, 2,000 k-points): 10 s on 16 vCPUs (Intel Xeon).", "Together these used 13 vCPU-minutes."]}}